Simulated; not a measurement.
{"formula": "Tl2Sn3Se6", "space_group": "C2/m", "property": "electric field gradients and quadrupole couplings", "method": {"name": "r²SCAN+rVV10", "program": "dft", "known_error": "In our tests on 74 crystals, 83 quadrupole couplings of various elements lay typically 10% from the measured ones, and within 25% four times in five, though small ones can be far off."}, "notes": ["The gradients are for atoms at rest. Vzz is the tensor's principal value of largest size. A site's number counts its element's sites in the structure's order.", "Spin–orbit coupling is left out, which can move the gradients at and beside Tl and Sn. In our tests it moved some heavy elements' by next to nothing, and Bi's in Bi₂Se₃ by over half.", "We haven't compared a gradient at Tl with measurement, so the known error doesn't cover it."], "caution": "Some of these results are doubtful; see the notes after them.", "structure": {"cell": {"a": 6.808, "b": 11.975, "c": 8.038, "beta": 107.55}, "sites": [["Tl", "4g", 0, 0.1675, 0], ["Sn", "2c", 0, 0, 0.5], ["Sn", "4h", 0, 0.3314, 0.5], ["Se", "4i", 0.2592, 0, 0.2903], ["Se", "8j", 0.2406, 0.1609, 0.7102]], "relaxed_in": "r²SCAN+rVV10", "starting_structure": "a calculated one from the Alexandria database"}, "values": {"sites": {"Tl": {"Vzz_1e21_V_per_m2": -12.0, "asymmetry": 0.26}, "Sn1": {"Vzz_1e21_V_per_m2": 0.94, "asymmetry": 0.43}, "Sn2": {"Vzz_1e21_V_per_m2": -1.64, "asymmetry": 0.65}, "Se1": {"Vzz_1e21_V_per_m2": 0.56, "asymmetry": 0.33, "Vzz_axis": "towards a neighbouring Sn"}, "Se2": {"Vzz_1e21_V_per_m2": -5.54, "asymmetry": 0.43, "Vzz_axis": "at 79° to its shortest bond (to Sn)"}}}, "ground_state": {"method": "r²SCAN+rVV10", "program": "dft", "energy_above_hull_meV_per_atom": 43, "magnetic_order": "none"}, "notes_on_the_results": {"notes": ["At Se1, a coarser mesh of k-points changes the gradient by 10%.", "By Löwdin's projections, Se1's p orbital along the axis of Vzz holds 1.50 electrons, and the two across it 1.48 each on average; Se2's p orbital along the axis of Vzz holds 1.54 electrons, and the two across it 1.46 each on average. These counts move charge from anions to cations, so they compare only between sites with like neighbours, and to about 0.03 electron. In our tests an imbalance of under 0.2 electron followed the gradient poorly.", "At Tl, Sn1 and Sn2, a coarser mesh of k-points may change the gradient by up to a quarter, or by 0.04 × 10²¹ V/m² where it is small."]}, "run_times": {"this_property": ["r²SCAN+rVV10 single point with electric field gradients, 2 runs (11 atoms): 30 s (360 k-points) and 47 s (640 k-points) on 16 vCPUs (Intel Xeon).", "r²SCAN+rVV10 single point (11 atoms, 360 k-points): 41 s on 16 vCPUs (Intel Xeon).", "Together these used 31 vCPU-minutes."]}}